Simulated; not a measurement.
{"material": "I4/mmm ZrAl₃(001) on Fm-3m VN(100)", "family": "joints between two conductors", "design": {"substrate": "VN", "film": "ZrAl3", "fit": 1}, "method": "One abrupt interface between two stoichiometric slabs in vacuum, at 0 K, with the film strained to the substrate. Each crystal was relaxed beforehand in r²SCAN+rVV10 in VASP. The learned potential PET-MAD ranked its faces and endings, and with D3 chose the arrangement, and but for a ferromagnet set the film's thinning and inner displacements and each slab's far face, which DFT holds as they are. r²SCAN+rVV10 in our DFT code (PAW, 480 eV, dipole correction) relaxed up to 6 Å on each side of the interface, and the same atoms of each slab alone, for up to three pairs of endings. The values are those of the pair with the highest work of separation less what its two cuts cost in the potential.", "check_against_measurements": {"summary": "The works were compared with published values for 30 pairs. The 6 pairs of solid elements, whose values rest on estimated surface energies, were 0.27 J/m² off (root mean square), but the 24 of a metal on a carbide, nitride or boride, mostly measured as liquid drops and then raised by 28% (the median by which the solid metals' calculated surface energies exceed their liquids' measured surface tensions), were 1.3 J/m² too high on average, and their differences hardly beat predicting none (1.15 against 1.26 J/m²). The work functions of 41 faces, nearly all of elements, were 0.31 eV off, and 0.11 eV too low on average. Works between other compounds, and the distance, are unchecked. About a fifth of the library was added after this comparison: most of its magnets, ordered alloys and semimetals, every crystal of over 24 atoms, and those with Pr, Nd or a noble gas.", "properties": {"work of separation": {"bar": "missed, with an error in a change of 1.18 J/m², against a bar of 0.45 and 1.44 for predicting no change", "least_change_taken_as_resolved": "1.45 J/m²"}, "contact potential": {"bar": "missed, with an error in a change of 0.41 eV, against a bar of 0.30 and 0.82 for predicting no change", "least_change_taken_as_resolved": "0.45 eV"}}}, "known_limit": "Where a line on other endings gives only their values, their warnings weren't printed. Such an ending may have a field, charge in its bands, next to no gap or rearranged atoms, as about half of those in a test of junctions did.", "warnings": ["Nothing tests whether the two crystals would react, or whether this interface could be grown. Other faces, endings or oxygen contents can give very different values."], "substrate": {"formula": "VN", "space_group": "Fm-3m", "lattice_lengths_A": [4.099, 4.099, 4.099], "face": "(100)", "cells_in_the_ending": 1, "outer_planes_before_relaxing": "VN, VN at 2.0 Å", "bare_work_function_eV": 3.82}, "film": {"formula": "ZrAl3", "space_group": "I4/mmm", "lattice_lengths_A": [3.994, 3.994, 17.179], "face": "(001)", "cells_in_the_ending": 1, "outer_planes_before_relaxing": "ZrAl, Al₂ at 2.2 Å", "bare_work_function_eV": 4.22}, "fit": "1 cell of ZrAl₃(001) on 2 of VN(100), with [100] along [001], in 16.8 Å² and 40 atoms; the film is strained by +2.6% and +2.6% in the plane and −1.5% along its normal", "values": {"work_of_separation_J_per_m2": 2.81, "shortest_distance_across_A": 2.05, "contact_potential_eV": 0.4}, "standard_errors": {}, "definitions": {"work_of_separation_J_per_m2": "The energy to part the interface into two relaxed slabs, with the film still strained.", "shortest_distance_across_A": "The shortest distance between an atom of the substrate and one of the film.", "contact_potential_eV": "The film's work function less the substrate's, on the bare faces that join."}, "search": ["the learned potential PET-MAD, with D3's dispersion, relaxed 32 placings of 2 pairs of endings, and has a work of separation of 3.11 J/m² for this one", "VN ends, before relaxing and in one cell of its face, in VN, VN at 2.0 Å", "ZrAl₃ ends, before relaxing and in one cell of its face, in ZrAl, Al₂ at 2.2 Å"], "other_endings": ["in the same DFT with ZrAl₃ ending in Al₂, ZrAl at 2.2 Å, which ranks 0.20 J/m² behind: contact potential +0.49 eV and work of separation 2.63 J/m²"], "bonding": "shortest distance across 2.05 Å (Al–N, the film's atom first); contacts within 1.17 times their covalent radii and 0.7 Å of both atoms' shortest: Al–N 6.0 per nm² at 2.05 Å, Zr–N 6.0 per nm² at 2.21 Å", "structure": {"cell_A": [[2.899, 2.899, 0.0], [-2.899, 2.899, 0.0], [0.0, 0.0, 40.32]], "symbols": "V N V N V N V N V N V N V N V N V N V N V N V N Al Al Al Zr Al Al Zr Al Al Al Al Zr Al Al Zr Al", "substrate_atoms": 24, "positions_from_the_learned_potential_A": [[1.45, 1.45, 6.85], [0.0, 2.9, 6.6], [0.0, 5.79, 8.65], [-1.45, 4.35, 8.77], [-1.45, 4.35, 10.8], [0.0, 0.0, 10.8], [0.12, 5.6, 12.74], [-1.35, 4.23, 12.86], [-1.42, 4.24, 14.97], [0.11, 5.68, 14.85], [-2.75, 2.89, 16.86], [-1.28, 4.27, 16.96], [-1.45, 1.45, 6.85], [-2.89, 2.9, 6.6], [0.0, 2.9, 8.65], [-1.45, 1.45, 8.77], [1.45, 4.35, 10.8], [0.0, 2.9, 10.8], [0.24, 2.9, 12.73], [-1.25, 1.39, 12.86], [-1.2, 1.43, 14.99], [0.16, 2.88, 14.85], [0.1, 2.73, 16.86], [1.54, 4.25, 16.93], [0.14, 2.81, 33.71], [-2.76, 2.82, 33.72], [-1.32, 4.26, 31.68], [-1.31, 1.36, 31.57], [-2.76, 2.81, 29.56], [0.14, 2.81, 29.56], [-1.31, 1.36, 27.58], [-1.31, 4.26, 27.44], [-2.76, 2.81, 25.35], [0.14, 2.81, 25.35], [-1.31, 1.36, 23.3], [-1.31, 4.26, 23.12], [0.14, 2.81, 21.16], [-2.76, 2.81, 21.16], [-1.31, 4.26, 19.2], [-1.32, 1.36, 18.94]], "relaxed_positions_A": [[1.45, 1.45, 6.85], [0.0, 2.9, 6.6], [0.0, 5.79, 8.65], [-1.45, 4.35, 8.77], [-1.45, 4.35, 10.8], [0.0, 0.0, 10.8], [0.08, 5.81, 12.78], [-1.44, 4.38, 12.87], [-1.48, 4.4, 14.99], [0.03, 5.79, 14.86], [-2.96, 2.95, 16.83], [-1.41, 4.31, 17.05], [-1.45, 1.45, 6.85], [-2.89, 2.9, 6.6], [0.0, 2.9, 8.65], [-1.45, 1.45, 8.77], [1.45, 4.35, 10.8], [0.0, 2.9, 10.8], [-0.06, 2.89, 12.79], [-1.45, 1.42, 12.86], [-1.43, 1.4, 14.98], [-0.03, 2.92, 14.86], [0.08, 2.86, 16.83], [1.43, 4.39, 17.01], [0.02, 2.87, 33.88], [-2.88, 2.88, 33.89], [-1.43, 4.32, 31.85], [-1.43, 1.43, 31.74], [-2.88, 2.87, 29.73], [0.02, 2.88, 29.73], [-1.42, 1.42, 27.75], [-1.42, 4.32, 27.61], [-2.87, 2.87, 25.52], [0.03, 2.88, 25.52], [-1.42, 1.42, 23.37], [-1.42, 4.32, 23.27], [0.03, 2.88, 21.26], [-2.87, 2.87, 21.26], [-1.42, 4.32, 19.25], [-1.42, 1.43, 19.05]], "largest_force_eV_per_A": 0.066}, "run_times": ["structure search with the learned potential PET-MAD and D3 (40 atoms): 110 s on 16 vCPUs (AMD EPYC).", "r²SCAN+rVV10 relaxation of a slab in our DFT code, 5 runs (16 to 40 atoms): 17 to 486 s each on 16 vCPUs (AMD EPYC, Intel Xeon).", "r²SCAN+rVV10 single point of a slab in our DFT code, 5 runs (16 to 40 atoms): 8 to 43 s each on 16 vCPUs (AMD EPYC, Intel Xeon)."]}